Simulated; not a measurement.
{"series": "Core levels of the products of the adsorption of compounds of Hf on Ru(0001), with a quarter layer of O in hcp hollows (2×2)", "what_changes": "the ligands", "about": "These values are gathered from the members' own records, and the series may have further members that aren't given here. A pair of members is compared in the methods that have both. The methods disagree on it if two put it in opposite orders, each by more than any stated margin, and it's otherwise too close to tell if one is within that margin. Signs are counted likewise. A percentage is null where the mean size is within the margin. Agreement between methods doesn't show that they're right.", "quantities": [{"quantity": "Hf 4f7/2 binding energy from the Fermi level, in eV", "methods_and_checks": ["Plane-wave PAW DFT in VASP 6.6.1, as the difference of total energies with and without a core hole, corrected on a surface for the hole's periodic images. Each functional takes the same structure, which r²SCAN+rVV10 in our DFT code relaxed, mostly from a learned potential's proposal. Each element's binding energies are tied to one measured line, so the functionals' agreement on their size shows little, and it's their changes between members that test them. The runs have a frozen core, and on our test molecules r²SCAN's 2p shifts of Al, Si, P and S were on average 6 to 7% larger than all-electron PySCF's, by up to 0.6 eV, and some metals' were off by as large a share or more. A small shift whose initial- and final-state parts nearly cancel can be off by a larger one. A member with unlike atoms of an element gives the sort that its note names. Unless the quantity names an element, that atom can be of another element from one member to the next, as the one that binds comes first. Outside metals each face has its own zero, its vacuum level, so a change of binding energy between faces includes that of their potentials, and spectra wouldn't show it as it stands. Members can differ in their site and coverage, and their own records have the known errors."], "members": [{"member": "HfCp2Me2", "note": "4f7/2 of Hf in C11H13Hf, bonded to 11 C, and to O of the surface; its sort is unchecked against measurements", "r²SCAN": 15.69, "RPBE": 15.54, "PBEsol": 15.4}, {"member": "Hf(MeCp)2Me(OMe)", "note": "4f7/2 of Hf in C13H17HfO, bonded to O and 10 C, and to O of the surface; its sort is unchecked against measurements", "r²SCAN": 16.11, "RPBE": 15.96, "PBEsol": 15.79}], "agreement": {"margin": 0.1, "all methods": {"on_each_member's_sign": {"agree": 2, "disagree": 0}, "on_each_pair's_order": {"agree": 1, "disagree": 0}}, "RPBE against r²SCAN": {"on_each_member's_sign": {"agree": 2, "disagree": 0}, "on_each_pair's_order": {"agree": 1, "disagree": 0}, "mean_difference": -0.15, "mean_absolute_difference_as_percent_of_the_mean_size": 0.9, "mean_absolute_difference_in_changes_between_members_as_percent_of_their_mean_size": 0.0}, "PBEsol against r²SCAN": {"on_each_member's_sign": {"agree": 2, "disagree": 0}, "on_each_pair's_order": {"agree": 1, "disagree": 0}, "mean_difference": -0.305, "mean_absolute_difference_as_percent_of_the_mean_size": 1.9, "mean_absolute_difference_in_changes_between_members_as_percent_of_their_mean_size": 7.1}}}, {"quantity": "shift of the named atom's line from the free molecule's, in eV", "methods_and_checks": ["Plane-wave PAW DFT in VASP 6.6.1, as the difference of total energies with and without a core hole, corrected on a surface for the hole's periodic images. Each functional takes the same structure, which r²SCAN+rVV10 in our DFT code relaxed, mostly from a learned potential's proposal. Each element's binding energies are tied to one measured line, so the functionals' agreement on their size shows little, and it's their changes between members that test them. The runs have a frozen core, and on our test molecules r²SCAN's 2p shifts of Al, Si, P and S were on average 6 to 7% larger than all-electron PySCF's, by up to 0.6 eV, and some metals' were off by as large a share or more. A small shift whose initial- and final-state parts nearly cancel can be off by a larger one. A member with unlike atoms of an element gives the sort that its note names. Unless the quantity names an element, that atom can be of another element from one member to the next, as the one that binds comes first. Outside metals each face has its own zero, its vacuum level, so a change of binding energy between faces includes that of their potentials, and spectra wouldn't show it as it stands. Members can differ in their site and coverage, and their own records have the known errors."], "members": [{"member": "HfCp2Me2", "note": "4f7/2 of Hf in C11H13Hf, bonded to 11 C, and to O of the surface; counted from free HfCp2Me2's Hf bonded to 12 C; its sort is unchecked against measurements", "r²SCAN": -0.06, "RPBE": -0.22, "PBEsol": -0.09}, {"member": "Hf(MeCp)2Me(OMe)", "note": "4f7/2 of Hf in C13H17HfO, bonded to O and 10 C, and to O of the surface; counted from free Hf(MeCp)2Me(OMe)'s Hf bonded to O and 11 C; its sort is unchecked against measurements", "r²SCAN": 0.49, "RPBE": 0.36, "PBEsol": 0.48}], "agreement": {"margin": 0.1, "all methods": {"on_each_member's_sign": {"agree": 1, "disagree": 0, "too_close_to_tell": 1}, "on_each_pair's_order": {"agree": 1, "disagree": 0}}, "RPBE against r²SCAN": {"on_each_member's_sign": {"agree": 1, "disagree": 0, "too_close_to_tell": 1}, "on_each_pair's_order": {"agree": 1, "disagree": 0}, "mean_difference": -0.145, "mean_absolute_difference_as_percent_of_the_mean_size": 52.7, "mean_absolute_difference_in_changes_between_members_as_percent_of_their_mean_size": 5.5}, "PBEsol against r²SCAN": {"on_each_member's_sign": {"agree": 1, "disagree": 0, "too_close_to_tell": 1}, "on_each_pair's_order": {"agree": 1, "disagree": 0}, "mean_difference": -0.02, "mean_absolute_difference_as_percent_of_the_mean_size": 7.3, "mean_absolute_difference_in_changes_between_members_as_percent_of_their_mean_size": 3.6}}}, {"quantity": "C 1s binding energy from the Fermi level, in eV", "methods_and_checks": ["Plane-wave PAW DFT in VASP 6.6.1, as the difference of total energies with and without a core hole, corrected on a surface for the hole's periodic images. Each functional takes the same structure, which r²SCAN+rVV10 in our DFT code relaxed, mostly from a learned potential's proposal. Each element's binding energies are tied to one measured line, so the functionals' agreement on their size shows little, and it's their changes between members that test them. The runs have a frozen core, and on our test molecules r²SCAN's 2p shifts of Al, Si, P and S were on average 6 to 7% larger than all-electron PySCF's, by up to 0.6 eV, and some metals' were off by as large a share or more. A small shift whose initial- and final-state parts nearly cancel can be off by a larger one. A member with unlike atoms of an element gives the sort that its note names. Unless the quantity names an element, that atom can be of another element from one member to the next, as the one that binds comes first. Outside metals each face has its own zero, its vacuum level, so a change of binding energy between faces includes that of their potentials, and spectra wouldn't show it as it stands. Members can differ in their site and coverage, and their own records have the known errors."], "members": [{"member": "HfCp2Me2", "note": "1s of C in CH3, bonded to 3 H, and to Ru of the surface; its sort is unchecked against measurements", "r²SCAN": 282.59, "RPBE": 282.68, "PBEsol": 282.7}, {"member": "Hf(MeCp)2Me(OMe)", "note": "1s of C in CH3, bonded to 3 H, and to Ru of the surface; its sort is unchecked against measurements", "r²SCAN": 282.56, "RPBE": 282.67, "PBEsol": 282.69}], "agreement": {"margin": 0.1, "all methods": {"on_each_member's_sign": {"agree": 2, "disagree": 0}, "on_each_pair's_order": {"agree": 0, "disagree": 0, "too_close_to_tell": 1}}, "RPBE against r²SCAN": {"on_each_member's_sign": {"agree": 2, "disagree": 0}, "on_each_pair's_order": {"agree": 0, "disagree": 0, "too_close_to_tell": 1}, "mean_difference": 0.1, "mean_absolute_difference_as_percent_of_the_mean_size": 0.0, "mean_absolute_difference_in_changes_between_members_as_percent_of_their_mean_size": null}, "PBEsol against r²SCAN": {"on_each_member's_sign": {"agree": 2, "disagree": 0}, "on_each_pair's_order": {"agree": 0, "disagree": 0, "too_close_to_tell": 1}, "mean_difference": 0.12, "mean_absolute_difference_as_percent_of_the_mean_size": 0.0, "mean_absolute_difference_in_changes_between_members_as_percent_of_their_mean_size": null}}}, {"quantity": "shift from the substrate's own line, of a surface atom that the species has changed, in eV", "methods_and_checks": ["Plane-wave PAW DFT in VASP 6.6.1, as the difference of total energies with and without a core hole, corrected on a surface for the hole's periodic images. Each functional takes the same structure, which r²SCAN+rVV10 in our DFT code relaxed, mostly from a learned potential's proposal. Each element's binding energies are tied to one measured line, so the functionals' agreement on their size shows little, and it's their changes between members that test them. The runs have a frozen core, and on our test molecules r²SCAN's 2p shifts of Al, Si, P and S were on average 6 to 7% larger than all-electron PySCF's, by up to 0.6 eV, and some metals' were off by as large a share or more. A small shift whose initial- and final-state parts nearly cancel can be off by a larger one. A member with unlike atoms of an element gives the sort that its note names. Unless the quantity names an element, that atom can be of another element from one member to the next, as the one that binds comes first. Outside metals each face has its own zero, its vacuum level, so a change of binding energy between faces includes that of their potentials, and spectra wouldn't show it as it stands. Members can differ in their site and coverage, and their own records have the known errors."], "members": [{"member": "HfCp2Me2", "note": "3d5/2 of surface Ru bonded to 9 Ru, and to C of the species; its sort is unchecked against measurements", "r²SCAN": -0.35, "RPBE": -0.32, "PBEsol": -0.32}, {"member": "Hf(MeCp)2Me(OMe)", "note": "3d5/2 of surface Ru bonded to 9 Ru, and to C of the species; its sort is unchecked against measurements", "r²SCAN": -0.35, "RPBE": -0.33, "PBEsol": -0.32}], "agreement": {"margin": 0.1, "all methods": {"on_each_member's_sign": {"agree": 2, "disagree": 0}, "on_each_pair's_order": {"agree": 0, "disagree": 0, "too_close_to_tell": 1}}, "RPBE against r²SCAN": {"on_each_member's_sign": {"agree": 2, "disagree": 0}, "on_each_pair's_order": {"agree": 0, "disagree": 0, "too_close_to_tell": 1}, "mean_difference": 0.025, "mean_absolute_difference_as_percent_of_the_mean_size": 7.1, "mean_absolute_difference_in_changes_between_members_as_percent_of_their_mean_size": null}, "PBEsol against r²SCAN": {"on_each_member's_sign": {"agree": 2, "disagree": 0}, "on_each_pair's_order": {"agree": 0, "disagree": 0, "too_close_to_tell": 1}, "mean_difference": 0.03, "mean_absolute_difference_as_percent_of_the_mean_size": 8.6, "mean_absolute_difference_in_changes_between_members_as_percent_of_their_mean_size": null}}}]}